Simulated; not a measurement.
{"formula": "Nb3O5", "space_group": "Cc", "property": "surface energy and band edges", "of": {"face": "(1 0 2)", "terminations": ["Nb3O5, with Nb3O5 at 1.45 Å beneath it as cut", "Nb3O5, with Nb3O5 at 1.45 Å beneath it as cut"]}, "method": {"name": "r²SCAN on a slab, with HSE06 for the band edges that are marked so", "program": "dft", "known_error": "Magnets with a gap are untested, and on ten faces of other crystals ionisation energies were on average 0.8 eV too low in r²SCAN and 0.4 eV off in HSE06, and up to 1.7 and 1.1 too low."}, "notes": ["The slab was started in the crystal's magnetic order, and no other was tried at the face.", "The band edges given are the crystal's own.", "The surface stress is rough: in our test on one face of a metal, it went from 0.8 to 1.9 N/m with the mesh and the thickness.", "The cut breaks 18.3 Nb–O (2.00 to 2.24 Å) and 6.1 Nb–Nb (2.63 to 2.79 Å) bonds per nm², for the two new faces together.", "The slab's two sides end in the same planes, but their atoms may lie differently, so its energy and stress are their means, and any pair of numbers has one for each.", "The slab's atoms weren't shaken in DFT, so any distortion that orders the orbitals at the face may have been missed. In our tests with a U on six faces whose ions have a choice of orbitals, shaking lowered two surface energies, by 12 and 23%.", "The slab is bare and stoichiometric. A learned potential (PET-OMat) chose its cut and starting positions, from which r²SCAN relaxed it, with its middle held. A reconstruction may have been missed.", "The remaining notes are on the crystal's structure and ground state.", "r²SCAN can choose the wrong magnetic order, or give one to a crystal that really has none."], "caution": "Some of these results are doubtful; see the notes after them.", "structure": {"cell": {"a": 10.638, "b": 5.107, "c": 7.794, "beta": 116.32}, "sites": [["Nb", "4a", 0, 0.0205, 0], ["Nb", "4a", 0.1033, 0.4645, 0.1779], ["Nb", "4a", 0.2176, 0.0091, 0.3718], ["O", "4a", 0.0056, 0.1523, 0.2572], ["O", "4a", 0.1104, 0.3185, 0.9321], ["O", "4a", 0.1991, 0.1718, 0.6224], ["O", "4a", 0.3054, 0.3452, 0.3462], ["O", "4a", 0.4191, 0.1577, 0.0308]], "relaxed_in": "r²SCAN", "starting_structure": "a guess, made by putting other elements into another crystal's structure, and relaxing or resizing it with learned potentials", "slab": {"atoms": 192, "thickness_A": 17.3, "surface_cell": {"a": 5.11, "b": 25.7, "gamma": 90.0}}}, "values": {"mean_surface_energy_J_per_m2": 1.43, "ionisation_energy_eV": [4.26, 3.97], "electron_affinity_eV": [4.07, 3.78], "ionisation_energy_hse06_eV": [4.76, 4.15], "electron_affinity_hse06_eV": [4.02, 3.41], "work_function_eV": [4.16, 3.86], "mean_tensile_surface_stress_averaged_over_directions_N_per_m": -2.0, "outer_atoms_move_out_from_slab_middle_A": [{"O": {"least": -0.16, "greatest": 0.75}, "Nb": {"least": -0.52, "greatest": -0.15}}, {"O": {"least": -0.13, "greatest": 0.64}, "Nb": {"least": -0.55, "greatest": -0.23}}]}, "ground_state": {"method": "r²SCAN", "program": "dft", "energy_above_hull_meV_per_atom": 116, "magnetic_order": "antiferromagnetic"}, "notes_on_the_results": {"notes": ["Relaxing moves O atoms by up to 1.5 Å, so the values are of a face that has rearranged, and may no longer end as it was cut.", "The slab has no gap. That may be because its faces have states of their own or charge passes between them, but also because its d or f electrons have filled other orbitals than in the crystal, so all its values are doubtful.", "HSE06 was run on a mesh that is coarse for a slab with no gap, so its band edges are less sure.", "The remaining notes are on the crystal's structure and ground state.", "Another structure of this formula, one built by analogy in space group P2_1/c, lies 30 meV per atom below the crystal.", "In r²SCAN, a gap as narrow as this crystal's is often half the real one, or less."]}, "run_times": {"this_property": ["The learned potential PET-OMat, first guess at the structure, which DFT may not use (32 atoms): 11 s on 4 vCPUs (AMD EPYC).", "The learned potential PET-OMat, screening and relaxations of candidate slabs, 5 runs: from 15 s (at most 96 atoms) to 5.2 min (at most 200 atoms, 9 faces) on 16 vCPUs, summing to 13 min.", "r²SCAN single point, 15 runs (spin-polarised): from 23 s (32 atoms, 90 k-points) to 23 min (128 atoms, 33 k-points, cell with vacuum) on 16 vCPUs, summing to 1.7 h.", "r²SCAN single point, 5 runs (spin-polarised, cell with vacuum): from 13 min (160 atoms, 25 k-points) to 41 min (224 atoms, 25 k-points) on 32 vCPUs, summing to 2.0 h.", "r²SCAN relaxation in a fixed cell, 6 runs (spin-polarised, cell with vacuum): from 6.6 min (96 atoms, 15 k-points, 9 steps) to 12 min (160 atoms, 4 k-points, 13 steps) on 16 vCPUs (AMD EPYC), summing to 54 min.", "r²SCAN relaxation in a fixed cell, 4 runs (spin-polarised, cell with vacuum): from 11 min (128 atoms, 16 k-points, 7 steps) to 73 min (160 atoms, 12 k-points, 16 steps) on 32 vCPUs (AMD EPYC), summing to 3.0 h.", "r²SCAN single point with band energies (224 atoms, 25 k-points, bands at 14 k-points, spin-polarised, cell with vacuum): 47 min on 32 vCPUs (Intel Xeon).", "r²SCAN single point with band energies, 3 runs (spin-polarised): from 11 s (32 atoms, 24 k-points, bands at 1 k-point) to 14 min (96 atoms, 66 k-points, bands at 22 k-points, cell with vacuum) on 16 vCPUs (AMD EPYC), summing to 15 min.", "HSE06 single point with band energies, 2 runs (32 atoms, 24 k-points, bands at 4 k-points, spin-polarised): 1.8 to 1.9 min each on 16 vCPUs (AMD EPYC).", "PBEsol+U single point, 2 runs (32 atoms, 9 k-points, spin-polarised): 13 to 16 s each on 4 vCPUs (AMD EPYC).", "PBEsol+U search for the lowest filling of the orbitals (32 atoms, 9 k-points, spin-polarised, light settings): 2.5 min on 4 vCPUs (AMD EPYC).", "HSE06 single point with band energies, 2 runs (32 atoms, 24 k-points, spin-polarised): 2.8 min (bands at 5 k-points) and 3.2 min (bands at 8 k-points) on 16 vCPUs (AMD EPYC).", "HSE06 single point (128 atoms, 4 k-points, spin-polarised, cell with vacuum): 12 min on 32 vCPUs (AMD EPYC).", "HSE06 single point (64 atoms, 8 k-points, spin-polarised, cell with vacuum): 11 min on 16 vCPUs (Intel Xeon).", "Together these used 247 vCPU-hours.", "These runs were for 3 cuts of its faces together."]}}